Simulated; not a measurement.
{"material": "amorphous HfO₂", "defect": "electrons trapped by the film itself, singly and as a closed-shell pair", "method": "These results are calculated by density functional theory, in the hybrid HSE06 unless a key names another functional. The film is modelled by 6 periodic cells, with no surface, which were chosen from 12 for a low energy and a wide gap. First the learned potential PET-MAD-S 1.6 quenched them from the melt at about 70 K/ps, with springs to keep hot anions from pairing. r²SCAN then aged each by keeping whichever of over 100 local disturbances lowered it, and r²SCAN+rVV10 relaxed it to zero stress. Plain r²SCAN then relaxed its atoms once more. Each site is one cell, with the deepest trap that was found in it at each charge. A pair can lie elsewhere than a single carrier, or switch several bonds, so U needn't be one trap's. Our plane-wave PAW DFT code relaxed each charge at fixed volume and spin, first in r²SCAN (500 eV) from distorted starts and from the neighbouring charges' structures, and then in HSE06 (450 eV) from the best of those, at Γ. Spin–orbit coupling and zero-point motion are left out. Charged cells have Kumagai and Oba's correction, and vertical levels that of Gake et al., both in our own code, with the film's dielectric constants from perturbation theory in r²SCAN, at Γ in one to three of its cells.", "known_error": "In our tests, mostly on vacancies, H and main-group guests in oxides and nitrides, a site's thermodynamic level in HSE06 moved by 0.05 eV in VASP at the same structures (root mean square), by 0.2 in a cell four times as large, and by 0.2 with 60% more starts, which moved a mean of six sites by 0.1. Most hardly moved, and a few by 1 eV or more. Those starts moved HSE06's vertical levels by 0.4 eV, and formation energies in both HSE06 and r²SCAN by 0.2, apart from two sites in Si₃N₄. Where we compared them, HSE06's gaps of such cells lay from about 1.5 eV under measured ones (SiO₂ and AlN) to about 1 over (Nb₂O₅), so whether a level near an edge is in a real film's gap isn't settled.", "check_against_measurements": "In HSE06, eleven vertical levels in amorphous oxides were 0.9 eV from measured absorption, photoemission and detrapping energies (root mean square), which misses our bar of 0.6, though an absorption also has the attraction that these leave out. The error in a change was 1.2 eV, against 2.1 for predicting none. HSE06's thermodynamic levels in two silicate glasses failed against redox potentials in melts: under 80% of pairs were in order, and changes were worse than predicting none. A melt compensates each charge and these cells don't, and the errors follow the defect's charge, by about 1 eV for each unit.", "definitions": "A level is the Fermi level at which two relaxed charges are equal in energy, whatever barrier lies between them. A vertical level keeps the atoms of its first charge, and has no attraction between electron and hole. Each method's edges are its own highest filled and lowest empty levels of the same cell with nothing added. They can be tail states, and they and the film's own traps can lie on the miscoordinated atoms that a fast quench leaves. U is the level at which a charge gains an electron less that at which it loses one. A carrier counts as spread if under about half of it lies in a sphere of 15 atoms' volume. So small a cell can't hold a shallow, hydrogen-like state. A state with no unpaired electron is spin-restricted. Each method has its own state of each charge, which is the lowest that it found, except that one with a spread carrier has to be 0.7 eV lower to count. Charges that weren't tried can be lower, as the film itself can trap further carriers. A bond is any contact within 0.45 Å of the covalent radii's sum that no third atom bridges at over 80°. An atom's spin or share is that in its Voronoi cell.", "charges_tried": ["0", "−1", "−2"], "site": "4 of 6", "the_host_cells_atoms_by_number_of_bonds_in_r2scan": {"Hf": {"5": 1, "6": 12, "7": 23}, "O": {"2": 1, "3": 48, "4": 23}}, "structure_before_relaxing_made_from_the_r2scan_host": {"lattice_angstrom": [[10.731, 0.354, -0.204], [0.352, 11.184, -0.263], [-0.196, -0.263, 11.079]], "positions_angstrom": {"Hf1": [8.15, 4.39, 10.36], "Hf2": [6.52, 8.17, 0.96], "Hf3": [5.05, 9.75, 4.28], "Hf4": [5.68, 4.62, 1.51], "Hf5": [9.13, 2.59, 6.93], "Hf6": [9.93, 0.0, 9.22], "Hf7": [9.82, 0.9, 3.98], "Hf8": [9.76, 9.43, 1.29], "Hf9": [4.0, 7.22, 2.78], "Hf10": [4.37, 0.43, 7.4], "Hf11": [1.1, 4.89, 3.71], "Hf12": [6.21, 9.71, 9.57], "Hf13": [2.88, 9.16, 7.96], "Hf14": [6.88, 1.65, 9.15], "Hf15": [8.8, 4.62, 2.67], "Hf16": [0.75, 5.02, 8.54], "Hf17": [2.84, 2.95, 1.49], "Hf18": [4.22, 3.53, 9.6], "Hf19": [8.93, 1.56, 1.19], "Hf20": [5.09, 0.73, 1.25], "Hf21": [7.72, 10.66, 6.11], "Hf22": [0.79, 6.07, 0.69], "Hf23": [3.02, 6.62, 5.92], "Hf24": [1.5, 8.84, 3.81], "Hf25": [3.48, 6.77, 10.52], "Hf26": [1.32, 0.41, 6.57], "Hf27": [8.81, 7.66, 9.38], "Hf28": [3.44, 3.35, 5.3], "Hf29": [8.58, 8.11, 4.08], "Hf30": [6.67, 1.88, 3.67], "Hf31": [6.2, 4.93, 4.94], "Hf32": [9.03, 5.56, 6.01], "Hf33": [1.25, 0.03, 1.23], "Hf34": [10.7, 8.42, 6.75], "Hf35": [1.67, 1.64, 9.66], "Hf36": [5.88, 6.75, 8.15], "O37": [5.63, 9.95, 0.49], "O38": [5.1, 6.67, 1.01], "O39": [7.47, 6.11, 9.5], "O40": [10.81, 1.42, 2.28], "O41": [2.19, 3.48, 8.79], "O42": [7.95, 0.95, 5.09], "O43": [9.07, 11.05, 2.36], "O44": [10.54, 1.93, 5.62], "O45": [8.76, 2.49, 3.21], "O46": [7.03, 6.04, 6.59], "O47": [2.13, 6.72, 3.82], "O48": [0.91, 9.97, 7.49], "O49": [4.83, 2.74, 2.04], "O50": [7.5, 5.55, 1.09], "O51": [7.88, 6.13, 4.14], "O52": [3.53, 10.28, 5.97], "O53": [2.49, 0.38, 8.3], "O54": [5.38, 7.78, 9.98], "O55": [5.5, 0.1, 5.78], "O56": [1.67, 4.58, 1.75], "O57": [1.22, 2.21, 0.44], "O58": [6.34, -0.13, 8.14], "O59": [2.55, 7.16, 1.2], "O60": [5.06, 2.26, 8.2], "O61": [8.18, 8.28, 2.1], "O62": [4.12, 7.58, 7.42], "O63": [6.98, 1.55, 1.65], "O64": [10.22, 4.3, 7.11], "O65": [2.44, 3.2, 3.6], "O66": [2.91, 1.73, 6.24], "O67": [9.73, 9.28, 8.5], "O68": [1.78, 5.71, 10.11], "O69": [10.23, 11.03, 0.0], "O70": [3.05, 0.75, 1.72], "O71": [9.72, 6.76, 7.74], "O72": [7.91, 3.78, 5.74], "O73": [10.1, 5.19, 10.02], "O74": [3.5, 1.85, 10.62], "O75": [8.49, 0.78, 7.7], "O76": [9.36, 9.54, 5.64], "O77": [4.84, 5.41, 3.28], "O78": [4.58, 10.01, 8.48], "O79": [1.73, 8.3, 5.84], "O80": [1.09, 10.66, 4.57], "O81": [3.34, 9.27, 3.18], "O82": [6.86, 3.97, 3.11], "O83": [3.91, 4.5, 0.41], "O84": [5.89, 0.49, 10.49], "O85": [5.64, 8.46, 2.71], "O86": [1.08, 9.51, 1.84], "O87": [5.39, 2.95, 4.89], "O88": [10.1, 4.61, 4.29], "O89": [6.19, 3.38, 10.49], "O90": [7.15, 8.39, 8.21], "O91": [10.33, 7.99, -0.09], "O92": [2.65, 8.36, 9.71], "O93": [4.42, 7.64, 4.81], "O94": [6.98, 9.12, 4.89], "O95": [10.78, 1.75, 8.21], "O96": [1.06, -0.29, 10.27], "O97": [4.49, 5.06, 6.08], "O98": [8.91, 12.51, 9.95], "O99": [8.02, 9.16, -0.31], "O100": [4.52, 5.47, 9.13], "O101": [-0.42, 8.39, 3.39], "O102": [1.52, 6.6, 7.56], "O103": [5.43, 0.21, 3.24], "O104": [2.0, 4.79, 5.6], "O105": [8.94, 3.34, 11.97], "O106": [10.29, 6.02, 2.15], "O107": [8.04, 3.32, 8.59], "O108": [10.03, 7.14, 5.25]}}, "gap_in_hse06_ev": 5.55, "gap_in_r2scan_ev": 4.42, "levels": [{"charges": "0/−1", "above_valence_edge_in_hse06_ev": 4.85, "below_conduction_edge_in_hse06_ev": 0.7, "above_valence_edge_in_r2scan_ev": 3.99}, {"charges": "−1/−2", "above_valence_edge_in_hse06_ev": 5.15, "below_conduction_edge_in_hse06_ev": 0.4, "above_valence_edge_in_r2scan_ev": 4.36}, {"charges": "0/−2", "above_valence_edge_in_hse06_ev": 5.0, "below_conduction_edge_in_hse06_ev": 0.55, "above_valence_edge_in_r2scan_ev": 4.18}], "vertical_levels": [{"from_charge": "−1", "to_charge": "0", "above_valence_edge_in_hse06_ev": 3.55, "below_conduction_edge_in_hse06_ev": 2.0}, {"from_charge": "−1", "to_charge": "−2", "above_valence_edge_in_hse06_ev": 5.97, "below_conduction_edge_in_hse06_ev": -0.42, "notes_on_hse06": ["Here it lies within the conduction band."]}, {"from_charge": "−2", "to_charge": "−1", "above_valence_edge_in_hse06_ev": 4.18, "below_conduction_edge_in_hse06_ev": 1.37}], "u_by_charge_in_hse06_ev": {"−1": 0.3}, "states_in_hse06": [{"charge": "0", "unpaired_electrons": 0, "lowest_of_the_charges_tried_at_fermi_levels": "below 4.85 eV", "unpaired_electrons_tried_in_either_method": [0], "starts": {"HSE06": 1, "r²SCAN": 3}, "largest_force_ev_per_angstrom": 0.036}, {"charge": "−1", "unpaired_electrons": 1, "carriers": "bound", "lowest_of_the_charges_tried_at_fermi_levels": "above 4.85 eV and below 5.15 eV", "correction_included_in_hse06_ev": 0.08, "atoms_with_most_spin": [{"atom": "Hf14", "spin": 0.29, "bonds": "O at 2.06, O at 2.08, O at 2.08, O at 2.14, O at 2.15, O at 2.35, O at 2.52 Å"}, {"atom": "Hf5", "spin": 0.24, "bonds": "O at 2.05, O at 2.09, O at 2.09, O at 2.10, O at 2.14, O at 2.47, O at 2.52 Å"}], "other_minima": [{"uncorrected_energy_over_this_in_hse06_ev": 0.26, "unpaired_electrons": 1}, {"uncorrected_energy_over_this_in_hse06_ev": 0.39, "unpaired_electrons": 1}], "unpaired_electrons_tried_in_either_method": [1], "starts": {"HSE06": 6, "r²SCAN": 14}, "largest_force_ev_per_angstrom": 0.008, "relaxed_positions_of_atoms_that_moved_over_0.15_angstrom": {"Hf3": [5.17, 9.96, 4.19], "Hf5": [8.92, 2.57, 6.86], "Hf23": [3.02, 6.46, 5.94], "Hf26": [1.17, 0.5, 6.69], "Hf31": [5.96, 5.13, 4.87], "O42": [8.05, 1.07, 5.1], "O52": [3.87, 10.1, 5.94], "O55": [5.6, 0.33, 5.71], "O66": [2.87, 1.58, 6.17], "O75": [8.72, 0.6, 7.68], "O77": [4.64, 5.23, 3.1], "O81": [3.39, 9.12, 3.43], "O86": [1.14, 9.59, 1.98], "O87": [5.3, 3.03, 4.77], "O92": [2.65, 8.3, 9.57], "O93": [4.67, 6.96, 4.8], "O97": [4.38, 4.84, 6.21], "O102": [1.45, 6.44, 7.5]}}, {"charge": "−2", "unpaired_electrons": 0, "carriers": "bound", "lowest_of_the_charges_tried_at_fermi_levels": "above 5.15 eV", "correction_included_in_hse06_ev": 0.36, "trapped_pairs": [{"what": "a pair of electrons", "mainly_on": [{"atom": "Hf14", "share": 0.25, "bonds": "O at 2.08, O at 2.09, O at 2.11, O at 2.12, O at 2.15, O at 2.31 Å"}, {"atom": "Hf5", "share": 0.25, "bonds": "O at 2.09, O at 2.09, O at 2.14, O at 2.16, O at 2.18, O at 2.49, O at 2.54 Å"}]}], "unpaired_electrons_tried_in_either_method": [0], "starts": {"HSE06": 1, "r²SCAN": 24}, "largest_force_ev_per_angstrom": 0.032, "relaxed_positions_of_atoms_that_moved_over_0.15_angstrom": {"Hf3": [5.2, 9.95, 4.22], "Hf5": [8.87, 2.49, 6.9], "Hf7": [9.88, 1.08, 3.97], "Hf13": [2.99, 9.12, 7.81], "Hf14": [6.82, 1.76, 9.05], "Hf21": [7.83, 10.85, 6.16], "Hf23": [3.02, 6.43, 5.94], "Hf26": [1.11, 0.49, 6.73], "Hf28": [3.37, 3.2, 5.27], "Hf31": [5.96, 5.09, 4.87], "O42": [8.07, 1.06, 5.03], "O52": [3.92, 10.06, 5.95], "O55": [5.59, 0.34, 5.72], "O66": [2.84, 1.54, 6.16], "O67": [9.87, 9.17, 8.59], "O73": [10.03, 5.33, 10.05], "O75": [9.08, 0.41, 7.44], "O76": [9.34, 9.41, 5.72], "O77": [4.63, 5.22, 3.09], "O79": [1.84, 8.24, 5.93], "O80": [1.01, 10.66, 4.71], "O81": [3.4, 9.11, 3.46], "O86": [1.15, 9.6, 2.0], "O87": [5.28, 3.01, 4.75], "O92": [2.67, 8.3, 9.56], "O93": [4.68, 6.93, 4.8], "O97": [4.37, 4.81, 6.21], "O98": [8.86, 12.34, 9.84], "O102": [1.47, 6.4, 7.5]}}]}